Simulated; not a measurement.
{"step": "Si–H + HF → Si–F + H₂", "site": "a dangling bond on Si, backed by three O", "place": "3.6 Å into the amorphous SiO₂ from interface 2, strained Si₀.₇₅Ge₀.₂₅(001) under SiO₂", "stack": "SiO₂ on strained Si₀.₇₅Ge₀.₂₅(001)", "series": ["a molecule that takes the H off one passivated site (at H113, a dangling bond on Si, backed by three O) in a stack of SiO₂ on strained Si₀.₇₅Ge₀.₂₅(001), by the molecule", "the step X–H + HF → X–F + H₂ (X is the site's own atom), at the dangling bonds in a stack of SiO₂ on strained Si₀.₇₅Ge₀.₂₅(001)", "X–H + HF → X–F + H₂ (X is the site's own atom), at the dangling bond that H113 leaves in a stack of SiO₂ on Si(001) (model 3), and in stacks of the same bonding, by the channel's share of Ge"], "model": "The clean cell has 208 atoms and is 10.9 × 10.9 Å in the plane. It repeats 18 Å of Si₀.₇₅Ge₀.₂₅ and 12 Å of amorphous SiO₂, with no vacuum. In the plane the Si₀.₇₅Ge₀.₂₅ has r²SCAN's lattice constant of Si (a = 5.444 Å). The alloy is ordered, but its atoms that bond to the film's anions are all Si, and so are those that bear H. Its band edges are those of a 16-atom cell of another order, which in r²SCAN lay within 0.06 eV (about 10% of the gap) of the mean of six random 64-atom ones. The film is one small, fully bonded network of about 2.2 g/cm³, which stands in for the glass. The channel's atoms with one, two and three bonds to O number 2, 5 and 2 at interface 1, and 2, 5 and 0 at interface 2. The cell has the bonds of a model of SiO₂ on Si(001). That is one of 48 networks that were annealed by switching bonds under a model of springs, with six H atoms on chosen sorts of site. The learned potential PET-MAD relaxed the lowest, and r²SCAN chose among eight for a low energy, a clean gap, a small field in the channel and a usual density. The cell was aged until 47 anneals and pushes with PET-MAD proposed nothing that r²SCAN put 0.01 eV lower. r²SCAN then relaxed its atoms and its period. A real interface has many local structures, and this is only one. The disorder of so small a cell leaves a built-in field of about 0.5 V/nm in the film, in HSE06, which shifts its levels with depth. The alloy's order has two planes of pure Si and two of half Ge in turn, which a trend with depth will follow. The three planes beside interface 2 have no Ge.", "method": "Plane-wave PAW DFT in our DFT code, with waves that fade out about a cutoff of 510 eV and end at 561, the one k-point (¼, ¼, ¼) and 0.01 eV of Gaussian smearing. A model of springs sketched routes for this step, with its possible partners and the sides from which they meet. A learned potential followed those, and proposed 3 routes. The meta-GGA r²SCAN took a single point at each one's top, and relaxed the ends of each, with all atoms free in a fixed lattice. It ran a climbing-image nudged elastic band of five inner images on 3 of them, and the one with about the lowest top is given, with a preference for the named bonds and for low ends. That path dipped under an end, so it was run again from the dip. The screened hybrid HSE06 then relaxed that route's ends and band again. The values in the double range-separated hybrid HISS are single points on HSE06's structures. The values in r²SCAN+rVV10 and the GGA RPBE are single points on r²SCAN's structures. The periodic images of each stage's fitted dipole are removed by this study's own model of layered dielectrics. Every functional's start, top and end were solved with a search for lower electronic states. This is one step at one site of one model, and another mechanism can be lower. The energies have no vibrations, tunnelling or temperature.", "known_errors": "Against 10 measured activation energies of H₂'s reaction with dangling bonds and of the H's loss, with zero-point terms, HSE06 was 0.35 eV off on average (16% of their size). That missed our marks, but beat predicting no change between like cases. The others' mean misses were: HISS 0.36 eV (17%), r²SCAN 0.39 eV (18%). At the Si and Ge of a channel, its barriers counted from H₂ in the gas were on average 0.33 eV too low (21%), and its energies to free an H atom 0.48 eV too high (18%). Some of the measured barriers count from H₂ dissolved in the oxide, which could move that first error by 0.1 eV (6%) either way. Those are all in Si, SiGe, SiC or SiO₂, and no other material's, passivant's or step's energy was checked. In 162 cases drawn at random, a wider search from another seed found a top over 0.1 eV lower in r²SCAN for 11, by up to 1.05 eV (65% of its barrier). In 124 cases, VASP's r²SCAN barrier on the same structures differed by 0.01 eV on average (0.9%). A site alone was relaxed once from the clean stack's structure, with no search for lower forms. ", "notes": ["In r²SCAN another route's end, with the products placed otherwise, lies 0.08 eV under this one's, so the barrier from there is that much higher."], "conventions": "The reaction energy is the end's less the start's. Each is this route's own local minimum, with the reactants or the products side by side, and their lowest form can lie well under it. Atoms keep their numbers in the clean stack, but for added ones and the site's own H, which follow those, and z runs across the layers. Each near atom is given in one periodic image, so a bond may cross the cell's edge. An IAO charge is an atom's charge in our DFT code's intrinsic atomic orbitals.", "bonds_in_HSE06": {"broken": ["Si112–H209", "F210–H211"], "formed": ["Si112–F210", "H209–H211"]}, "barrier_eV": {"HSE06": 1.74, "HISS": 1.88, "r²SCAN": 1.62, "r²SCAN+rVV10": 1.61, "RPBE": 1.55}, "reverse_barrier_eV": {"HSE06": 2.58, "HISS": 2.77, "r²SCAN": 2.57, "r²SCAN+rVV10": 2.56, "RPBE": 2.41}, "reaction_energy_eV": {"HSE06": -0.85, "HISS": -0.9, "r²SCAN": -0.96, "r²SCAN+rVV10": -0.96, "RPBE": -0.86}, "eV over the neutral passivated site alone and HF in the gas": {"start": {"HSE06": -0.32, "HISS": -0.36, "r²SCAN": -0.45, "r²SCAN+rVV10": -0.58, "RPBE": -0.03}, "top": {"HSE06": 1.42, "HISS": 1.51, "r²SCAN": 1.16, "r²SCAN+rVV10": 1.02, "RPBE": 1.52}, "end": {"HSE06": -1.16, "HISS": -1.26, "r²SCAN": -1.41, "r²SCAN+rVV10": -1.54, "RPBE": -0.89}}, "eV over the neutral passivated site alone and H₂ in the gas": {"start": {"HSE06": 0.98, "HISS": 1.0, "r²SCAN": 1.03, "r²SCAN+rVV10": 0.94, "RPBE": 1.17}, "top": {"HSE06": 2.71, "HISS": 2.88, "r²SCAN": 2.65, "r²SCAN+rVV10": 2.55, "RPBE": 2.72}, "end": {"HSE06": 0.13, "HISS": 0.11, "r²SCAN": 0.07, "r²SCAN+rVV10": -0.02, "RPBE": 0.31}}, "reaction_energy_between_the_separated_parts_eV": {"HSE06": -1.29, "HISS": -1.36, "r²SCAN": -1.48, "r²SCAN+rVV10": -1.52, "RPBE": -1.2}, "agreement_of_the_functionals": {"spread_of_the_barrier": "0.33 eV, or 19% of HSE06's barrier", "all_give_the_reaction_energy_one_sign": true}, "paths": {"HSE06": {"distance_along_it_angstrom": [0.0, 1.61, 3.34, 5.07, 6.26, 7.94, 9.01], "uncorrected_energy_eV": [0.0, 0.45, 1.73, -0.23, -0.59, -0.84, -0.85], "lengths_angstrom": {"Si112–H209": [1.46, 1.47, 1.67, 2.82, 3.56, 3.95, 3.85], "Si112–F210": [3.32, 2.79, 1.93, 1.58, 1.57, 1.57, 1.57], "H209–H211": [3.24, 2.11, 0.97, 0.74, 0.74, 0.74, 0.74], "F210–H211": [0.95, 0.92, 1.19, 2.03, 2.12, 2.62, 2.67]}}, "r²SCAN": {"distance_along_it_angstrom": [0.0, 1.75, 3.36, 5.17, 7.34, 8.3, 9.37], "uncorrected_energy_eV": [0.0, 0.44, 1.62, -0.38, -0.91, -0.95, -0.96], "lengths_angstrom": {"Si112–H209": [1.46, 1.47, 1.66, 2.86, 3.62, 4.01, 3.9], "Si112–F210": [3.4, 2.79, 1.94, 1.59, 1.58, 1.57, 1.58], "H209–H211": [3.26, 2.03, 0.97, 0.74, 0.74, 0.74, 0.74], "F210–H211": [0.95, 0.93, 1.2, 2.04, 2.74, 2.61, 2.67]}}}, "hydrogen's_vibrations_in_r²SCAN": {"moving_atoms_with_all_others_held": ["H209", "H211"], "harmonic_modes_per_cm": {"start": [710, 811, 839, 851, 2283, 3334], "top": ["745i", 360, 1102, 1173, 1819, 2114], "end": [159, 174, 271, 287, 450, 4456]}, "zero_point_energy_to_add_eV": {"barrier": {"H": -0.14, "D": -0.099}, "reverse_barrier": {"H": 0.048, "D": 0.034}, "reaction_energy": {"H": -0.188, "D": -0.133}}}, "rates": {"about": "Estimates as (kT/h) exp(−barrier/kT), with any zero-point term above, and with no entropy or tunnelling. They are for atoms that already lie as at that end, so the supply of a reactant isn't in them. A barrier under 0.15 eV has none, nor has a path with no top between its ends, or an end that is held or that lies over a dip. The isotope ratio is from the harmonic partition functions of the modes above. An error of 0.1 eV is a factor of 18 at 125 °C, and of 6 at 400 °C.", "forward at 125 °C": {"log10_per_second": {"HSE06": -7.3, "HISS": -9.1, "r²SCAN": -5.8, "r²SCAN+rVV10": -5.7, "RPBE": -4.9}, "spread_in_decades": 4.2, "rate_over_that_with_D_for_every_moving_H": 3.5}, "forward at 400 °C": {"log10_per_second": {"HSE06": 1.2, "HISS": 0.1, "r²SCAN": 2.1, "r²SCAN+rVV10": 2.1, "RPBE": 2.6}, "spread_in_decades": 2.5, "rate_over_that_with_D_for_every_moving_H": 2.3}, "reverse at 125 °C": {"log10_per_second": {"HSE06": -20.3, "HISS": -22.8, "r²SCAN": -20.2, "r²SCAN+rVV10": -20.1, "RPBE": -18.2}, "spread_in_decades": 4.6, "rate_over_that_with_D_for_every_moving_H": 1.6}, "reverse at 400 °C": {"log10_per_second": {"HSE06": -6.5, "HISS": -8.0, "r²SCAN": -6.5, "r²SCAN+rVV10": -6.4, "RPBE": -5.3}, "spread_in_decades": 2.7, "rate_over_that_with_D_for_every_moving_H": 1.8}}, "electrons_in_HSE06": {"gap of Si₀.₇₅Ge₀.₂₅, eV": 0.91, "start": {"iao_charges": {"H209": -0.17, "F210": -0.54, "H211": 0.46, "Si112": 1.59}}, "top": {"iao_charges": {"H209": -0.14, "F210": -0.53, "H211": 0.31, "Si112": 1.75}}, "end": {"iao_charges": {"H209": -0.01, "F210": -0.55, "H211": 0.0, "Si112": 1.92}}}, "ends_in_HSE06": {"start": [{"atom": "H209", "bonds_angstrom": {"Si112": 1.462}}, {"atom": "F210", "bonds_angstrom": {"H211": 0.946}}, {"atom": "H211", "bonds_angstrom": {"F210": 0.946}}, {"atom": "Si112", "bonds_angstrom": {"H209": 1.462, "O195": 1.614, "O199": 1.622, "O151": 1.643}, "bond_angles_degrees": [105.2, 108.9, 109.3, 110.1, 111.7, 111.8]}], "end": [{"atom": "H209", "bonds_angstrom": {"H211": 0.741}}, {"atom": "F210", "bonds_angstrom": {"Si112": 1.572}}, {"atom": "H211", "bonds_angstrom": {"H209": 0.741}}, {"atom": "Si112", "bonds_angstrom": {"F210": 1.572, "O195": 1.599, "O199": 1.605, "O151": 1.621}, "bond_angles_degrees": [106.5, 107.8, 108.3, 108.4, 111.6, 114.1]}]}, "near_atoms_in_HSE06_angstrom": {"start": {"H211": [-1.47, 1.36, -1.92], "H209": [0.25, -0.37, 0.21], "F210": [-1.71, 0.53, -1.54], "Si112": [-0.47, -1.52, 0.74], "O199": [-1.54, -1.02, 1.86], "O195": [-1.22, -2.35, -0.42], "O151": [0.62, -2.58, 1.38], "O178": [0.5, 2.56, 1.68], "O162": [-1.87, 2.65, 0.5], "O143": [2.82, -2.15, 0.07], "O202": [2.74, 1.37, 2.09], "H115": [-0.58, 3.28, -1.82], "Si129": [-2.47, -0.2, 2.88], "Si130": [1.92, -3.31, 0.76], "O145": [-1.8, -1.9, -2.96], "Si121": [-1.94, -2.92, -1.72], "O114": [-1.0, 2.77, -2.53], "Si133": [1.95, 2.75, 2.36], "Si136": [-3.36, 2.16, 0.98], "O148": [0.12, 4.14, -0.35], "O150": [-4.22, 1.38, -0.14], "Si140": [4.26, -1.42, 0.26], "O158": [2.59, 2.45, -2.92], "O163": [4.56, -0.17, -0.74], "O180": [2.72, 4.26, -1.0], "O192": [-1.92, -0.23, -4.96], "O182": [4.58, 2.47, -1.24], "Si124": [-0.82, 3.25, -4.08], "Si132": [3.58, 3.41, -2.08], "Si127": [2.1, 2.25, -4.45], "O149": [-4.79, 0.87, -2.62], "O177": [-1.97, 2.48, -4.88]}, "top, those over 0.1 Å from the start": {"H211": [0.0, 0.0, 0.0], "H209": [0.7, -0.46, 0.48], "F210": [-1.14, -0.02, -0.35], "Si112": [-0.56, -1.53, 0.7], "O195": [-1.17, -2.5, -0.43], "H115": [-0.69, 3.2, -1.89], "O114": [-1.12, 2.78, -2.64], "O177": [-1.96, 2.52, -5.03]}, "end, those over 0.1 Å from the start": {"H211": [1.85, 1.23, -1.07], "H209": [1.85, 1.15, -0.33], "F210": [0.12, -0.34, 0.2], "Si112": [-0.57, -1.62, 0.81], "O199": [-1.61, -1.1, 1.91], "O195": [-1.31, -2.4, -0.38], "H115": [-0.65, 3.11, -1.85], "O145": [-1.87, -1.83, -2.89], "O114": [-1.11, 2.73, -2.6], "O177": [-1.98, 2.52, -4.99]}}, "other_routes_in_r²SCAN": ["Its top lies 0.01 eV under the given one's.", "Its top lies 0.12 eV over the given one's."], "run_times": ["r²SCAN relaxation in our DFT code (208 atoms): 37 s on 16 vCPUs (AMD EPYC).", "r²SCAN single point with a search for lower states in our DFT code, 5 runs (208 to 210 atoms): 80 to 193 s each on 16 vCPUs (AMD EPYC, Intel Xeon, Intel Xeon 6975P-C, Intel Xeon Platinum 8488C).", "sketches of the reaction's routes from a model of springs: 5 s on 2 vCPUs (AMD EPYC).", "searches for saddles and their ends with a learned potential, and not DFT (210 atoms): 123 s on one shared H100.", "r²SCAN single point in our DFT code, 3 runs (210 atoms): 51 to 73 s each on 16 vCPUs (AMD EPYC 9755, Intel Xeon 6975P-C).", "r²SCAN relaxation of a reaction's end in our DFT code, 9 runs (208 to 210 atoms): 63 to 516 s each on 16 vCPUs (AMD EPYC, Intel Xeon).", "r²SCAN elastic band in our DFT code, 4 runs (210 atoms): 1,699 to 3,038 s each on 16 vCPUs (AMD EPYC 9755, Intel Xeon).", "HSE06 relaxation in our DFT code (208 atoms): 221 s on 16 vCPUs (AMD EPYC).", "HSE06 single point with a search for lower states in our DFT code, 5 runs (208 to 210 atoms): 30 to 34 s each on one H100.", "HSE06 relaxation of a reaction's end in our DFT code (210 atoms): 421 s on 16 vCPUs (Intel Xeon).", "HSE06 relaxation of a reaction's end in our DFT code, 2 runs (208 to 210 atoms): 13 to 16 s each on one H100.", "HSE06 elastic band in our DFT code (210 atoms): 114 s on one H100.", "HISS single point with a search for lower states in our DFT code, 4 runs (208 to 210 atoms): 44 to 45 s each on one H100.", "HISS single point with a search for lower states in our DFT code (208 atoms): 58 s on one H200.", "RPBE single point with a search for lower states in our DFT code, 5 runs (208 to 210 atoms): 51 to 463 s each on 16 vCPUs (AMD EPYC, Intel Xeon).", "r²SCAN+rVV10 single point with a search for lower states in our DFT code, 5 runs (208 to 210 atoms): 75 to 204 s each on 16 vCPUs (AMD EPYC, AMD EPYC 9755, Intel Xeon).", "r²SCAN displacements of hydrogen in our DFT code, 3 runs (210 atoms): 441 to 840 s each on 16 vCPUs (AMD EPYC 9755, Intel Xeon)."]}